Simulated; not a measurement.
{"formula": "Ag6Se2F", "space_group": "C2/m", "property": "orbital make-up of the electronic states", "method": {"name": "r²SCAN, with Löwdin's projections of the states", "program": "our DFT code", "known_error": "In our tests on 61 crystals, our DFT code and VASP agreed within 0.05 eV on a centre and 1 point on a share nine times in ten, but another choice of orbitals often changes a share by 10 to 60% of itself, and typically moves a centre by 0.1 eV, or by 0.3 for an early metal's d and 0.7 for a metal's p."}, "notes": ["Our DFT code projects the states on free atoms' orbitals, made orthogonal by Löwdin's method, and our own script averages over energy, so counts and shares are approximate.", "A shell's centre is the mean energy of the middle 80% of its filled states, over all its element's atoms, and its marks are the means around their 10% and 90% points. Its count includes its share of the bonds, so a formally empty shell has one too.", "What a shell has below the lowest energy that is counted, as in the 2s bands of N, O and F, is left out, so its count can be short.", "Energies are from the Fermi level, and states are counted down to −12 eV. A shell may have gaps between its marks, so its centre is a mean and needn't be a level. Weight in a distant band can pull a mark far out, and the centre too.", "Densities of states are of both spins, and are converged to about 5%, except beside narrow peaks and in dips. Those at the Fermi level are averaged over about 0.1 eV, so beside a steep edge they take in its tail.", "The rest of the states lies in shells that aren't named, such as most elements' outer s, or in no orbital, as between the atoms. Most metals' empty p shells aren't projected on, so their neighbours' counts and shares take in part of that weight.", "These states are calculated without spin–orbit coupling, which would split Se 4p."], "structure": {"cell": {"a": 9.878, "b": 3.996, "c": 8.2, "beta": 96.25}, "sites": [["Ag", "4i", 0.0357, 0, 0.3213], ["Ag", "4i", 0.3585, 0, 0.4376], ["Ag", "4i", 0.371, 0, 0.0845], ["Se", "4i", 0.2777, 0, 0.7581], ["F", "2a", 0, 0, 0]], "relaxed_in": "r²SCAN", "starting_structure": "a calculated one from the Alexandria database"}, "values": {"filled_shells": {"Ag 4d": {"electrons_per_atom": 9.9, "centre_eV": -4.36, "lower_mark_eV": -5.8, "upper_mark_eV": -3.0}, "Se 4p": {"electrons_per_atom": 4.8, "centre_eV": -3.54, "lower_mark_eV": -6.3, "upper_mark_eV": -0.9}, "F 2p": {"electrons_per_atom": 5.7, "centre_eV": -4.77, "lower_mark_eV": -6.2, "upper_mark_eV": -2.7}}, "states_at_the_fermi_level_per_eV_per_atom": 0.15, "mean_states_per_eV_per_atom_in_ranges_from_the_fermi_level": {"−1.5 to 0 eV": 0.3, "−0.3 to 0 eV": 0.16, "0 to 0.3 eV": 0.15, "0 to 1.5 eV": 0.18}, "shares_at_the_fermi_level_percent": {"Se 4p": 45, "Ag 4d": 15, "F 2p": 2, "the rest": 39}, "states_at_the_fermi_level_per_eV_per_atom_of_its_element": {"Ag 4d": 0.034, "Se 4p": 0.31, "F 2p": 0.024}}, "ground_state": {"method": "r²SCAN", "program": "our DFT code", "energy_above_hull_meV_per_atom": 56, "magnetic_order": "none"}, "notes_on_the_results": {"notes": ["Within 1.5 eV of the Fermi level the density of states, per eV and atom and averaged over about 0.1 eV, is highest (0.61) at the lower end of that range. Within 1.5 eV of the Fermi level it is lowest (0.13) at the upper end of that range."]}, "run_times": {"this_property": ["Our DFT code, r²SCAN single point with density of states (9 atoms, 500 k-points, 2,592-point k-mesh for the density of states): 41 s on 16 vCPUs (AMD EPYC)."]}}